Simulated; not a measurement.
{"formula": "K3Cu2FeCl9", "space_group": "C2/m", "property": "altermagnetism and spin splitting", "method": {"name": "r²SCAN+U (U = 3 eV on Cu and 2.5 eV on Fe)", "program": "dft", "known_error": "Its classing of a given order agreed with a second analysis for all 137 antiferromagnets in our tests, so it is as sure as the calculated order and structure."}, "notes": ["These values belong to the calculated collinear order, which may well not be the real one, and another order would have others.", "The remaining notes are on the crystal's structure and ground state.", "r²SCAN+U can choose the wrong magnetic order, or give one to a crystal that really has none."], "caution": "The crystal's structure or ground state is in some doubt; see the notes after the results.", "structure": {"cell": {"a": 12.375, "b": 6.732, "c": 8.507, "beta": 94.28}, "sites": [["K", "2a", 0, 0, 0], ["K", "4i", 0.3333, 0, 0.6792], ["Cu", "4i", 0.3406, 0, 0.1505], ["Fe", "2c", 0, 0, 0.5], ["Cl", "2b", 0, 0.5, 0], ["Cl", "4e", 0.25, 0.25, 0], ["Cl", "4i", 0.1396, 0, 0.3273], ["Cl", "8j", 0.0982, 0.2533, 0.6542]], "relaxed_in": "r²SCAN+U (U = 3 eV on Cu and 2.5 eV on Fe)", "starting_structure": "a calculated one from the Alexandria database"}, "values": {"is_altermagnet": false, "largest_spin_moment_within_a_sphere_μB": 3.99}, "ground_state": {"method": "r²SCAN+U", "program": "dft", "energy_above_hull_meV_per_atom": 37, "magnetic_order": "antiferromagnetic", "kind_of_order_is_decided_in_this_method": false}, "notes_on_the_results": {"notes": ["In the calculated order, spins are parallel out to 6.73 Å, and opposed in all of the Fe–Fe pairs at 7.04 Å and in all at 8.51 Å. The real crystal's pattern can be another.", "It isn't an altermagnet, since a translation takes one spin's atoms to the other's, which makes the two spins' bands the same at every k-point. None of the orders that were searched is one.", "The remaining notes are on the crystal's structure and ground state.", "The crystal's relaxation began in space group P-3m1 with 15 atoms in the primitive cell, and didn't keep that symmetry.", "The magnetic order is undecided, since the states that were compared may fill their orbitals differently.", "The crystal comes out as a metal with its U, which suits insulators: a U favours moments, and an order of charges or orbitals that would open a gap can be missed."]}}